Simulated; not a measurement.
{"formula": "TmOI", "space_group": "P4/nmm", "property": "point defect", "of": {"defect": "Fe on Tm's site"}, "method": {"name": "r²SCAN+rVV10 supercell at one k-point, searched from several starting structures in PBEsol, corrected for its size, and set against HSE06's band edges", "program": "VASP 6.6.1, with our DFT code for the band edges and the permittivity, and pydefect 0.10.1 for the correction", "known_error": "Twenty-nine levels of Ti to Cu, nearly all in tetrahedral semiconductors, were 0.2 eV from measured ones on average, but both in gaps of over 3.5 eV were 0.8 too high; formation energies were 0.5 eV off for Schottky and Frenkel pairs, nearly all in halides, and a like calculation of neutral oxygen vacancies was 0.8 eV off."}, "notes": ["Charges from +3 to −3 were calculated, in a supercell of 48 atoms whose images lie 10.9 Å apart. There, at one mean-value k-point, away from Γ, VASP relaxed 40 defect structures with PBEsol, and then, with r²SCAN+rVV10, the best at each charge that the defect held. A relaxation stops, often at its first step in the second functional, once it is predicted to gain under 4 meV more in the first or 8 meV in the second, and that gain is counted. One that runs out of steps may have up to 50 meV left. The size correction (after Kumagai and Oba) uses a static permittivity of 5.8 to 15.6 by axis.", "Only the nearest neighbours are listed, so longer bonds may be left out.", "The remaining notes are on the crystal's structure and ground state.", "Tm is calculated as trivalent, with its 4f electrons held in the core, so their moment and levels are left out. Its PAW file is pslibrary's, regenerated with an added f projector that was set by agreement with VASP.", "Tm's empty 4f level may really lie below the conduction band, and narrow the gap.", "The gap in r²SCAN+rVV10 is usually too narrow, unless a real 4f level lies inside it.", "With spin–orbit coupling a gap in r²SCAN+rVV10 is usually too narrow, so it needn't be nearer the real one than the gap without.", "The ground state's values with spin–orbit coupling are our DFT code's without it, plus the changes that VASP finds in r²SCAN, since our DFT code can't add it with our PAW files that hold 4f electrons in the core."], "caution": "Some of these results are doubtful; see the notes after them.", "structure": {"origin_choice": 2, "cell": {"a": 3.85, "c": 9.156}, "sites": [["Tm", "2c", 0.25, 0.25, 0.1155], ["O", "2a", 0.75, 0.25, 0], ["I", "2c", 0.25, 0.25, 0.6786]], "relaxed_in": "r²SCAN+rVV10", "starting_structure": "a measured one from the Crystallography Open Database"}, "values": {"stable_charges": null, "transition_levels": null, "formation_energy_with_fermi_level_at_valence_band_top_eV": null, "formation_energy_with_fermi_level_in_mid_gap_eV": null}, "ground_state": {"method": "r²SCAN+rVV10", "program": "our DFT code", "energy_above_hull_meV_per_atom": 0, "magnetic_order_without_4f_moments": "none"}, "notes_on_the_results": {"notes": ["The band edges are HSE06's, by our DFT code, 4.3 eV apart. Aligned by the mean electrostatic potential, HSE06's valence-band top lies 0.34 eV below r²SCAN+rVV10's, and its conduction-band bottom 0.23 eV above r²SCAN+rVV10's, whose gap is 3.70 eV with the supercell's settings. These values leave out spin–orbit coupling, which narrows the ground state's gap by 0.22 eV. The 4f electrons of Tm are held in the core, so any band edge, level or trapping that they would bring is left out. Unless it is said below, a deep level stays put while those edges move, so its depth changes by that edge's shift.", "The defect's levels aren't settled, since at a charge of +1 a run didn't finish or didn't settle.", "The study goes on without counting those runs of the defect, so none of the numbers below is settled. As the Fermi level rises through the gap, the defect's charge goes from 0 to −1. (0/−1) lies 1.37 eV above the valence-band top and 2.90 eV below the conduction-band bottom.", "At a charge of −1, with four unpaired electrons and 92% of the atoms' spin on one Fe, it has 4 O at 2.04 Å, where Tm had 4 O at 2.20 Å, and lies 0.5 Å off the site. At a charge of 0, with five unpaired electrons and 84% of the atoms' spin on one Fe, it has 4 O at 2.00 Å, where Tm had 4 O at 2.20 Å, and lies 0.4 Å off the site.", "Formation energy, not settled: 1.92 eV with the Fermi level in mid-gap (2.69 eV at the valence-band top and −0.22 eV at the conduction-band bottom), under the conditions of growth that favour the defect most, with chemical potentials, counted from the elements at 0 K, of 0.00 eV for Fe and −4.32 eV for Tm, in equilibrium with elemental Fe, I₂ gas at 1000 K and 1 bar and solid Tm₂O₃ from the Materials Project. Where the energy is below zero, the defect would form until it had moved the Fermi level. The competing phases have Tm only as trivalent, so a real phase with another valence could raise the defect's least cost.", "At a charge of 0 the defect can capture an electron from the conduction-band bottom, which frees 2.90 eV. Its luminescence isn't settled, since its levels aren't, so these numbers are only for information. The atoms then move, by 1.9 amu^½ Å in mass-weighted distance, and give 0.51 eV to phonons, so the emission peaks at 2.40 eV. Of that relaxation, 0.26 eV is the correction for the cell's size, mostly for the ions' polarisation beyond it. The motion and its forces are only those within the cell. By the forces that set off that motion, the phonons' mean energy is 60 meV, and so the Huang–Rhys factor is 8.5. That makes the band 0.41 eV wide at half its height in the cold, and 0.45 eV at 300 K. The two states' parabolas cross 2.8 eV up, which is the classical barrier to capture without light. Any error in HSE06's gap passes into these energies.", "At a charge of +1 at least one starting structure didn't settle, or rearranged the whole cell, and is left out. Where Fe has a partly filled d or f shell, its levels are less sure, since r²SCAN misplaces such a shell.", "These further numbers aren't settled. A state at a charge of +2 isn't counted, since a carrier is too loosely held for this method to be trusted on its energy. If it is counted, then by r²SCAN+rVV10's own states, at +3, +2, +1, 0, −1, −2 and −3, (+2/0) lies 0.03 eV above the valence-band top. A carrier in a wide orbital is counted from its band edge there, and moves with it from r²SCAN to HSE06. The energy of so spread a hole depends on the cell. At its one k-point, the perfect crystal's highest filled level lies 0.02 eV below the valence-band top.", "The remaining notes are on the crystal's structure and ground state.", "Learned potentials relaxed some other structures of this formula and put them higher, and DFT didn't calculate them, so one may still be lower.", "The ground state's band edges weren't searched for again with spin–orbit coupling, so its gap with that may be too wide."]}, "run_times": {"this_property": ["Our DFT code, r²SCAN single point, 2 runs (6 atoms): 8 s (294 k-points) and 10 s (72 k-points) on 4 vCPUs (Intel Xeon).", "Our DFT code, r²SCAN single point with band energies, 3 runs (6 atoms): from 6 s (72 k-points, bands at 13 k-points) to 8 s (72 k-points, bands at 65 k-points) on 4 vCPUs (Intel Xeon), summing to 20 s.", "Our DFT code, HSE06 single point with band energies (6 atoms, 36 k-points, bands at 1 k-point): 10 s on 16 vCPUs (AMD EPYC).", "Our DFT code, r²SCAN DFPT Γ-point phonons, permittivity and Born charges with their ground state (6 atoms, 72 k-points, 480-point k-mesh for the field's response in a reduced basis, 1,536-point k-mesh for the sum of the electric susceptibility): 11 min on 4 vCPUs (Intel Xeon).", "pydefect, finite-size charge corrections, 44 runs: 1 to 3 s each on 4 vCPUs (AMD EPYC), summing to 1.8 min.", "Its runs, timed or not, include those on the perfect crystal, and any on an element, but not those behind its hull of competing phases."]}}